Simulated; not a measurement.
{"formula": "Rb2As3", "space_group": "Fmmm", "property": "lattice thermal conductivity", "of": {"temperature_K": 600}, "method": {"name": "the phonons' Boltzmann equation with three-phonon, four-phonon and isotope scattering, and wave-like tunnelling between branches, on forces from r²SCAN+rVV10", "program": "The DFT code, phono3py 4.13 and FourPhonon 1.3, with our own scripts for the force constants", "known_error": "In our tests near 300 K, some in PBEsol, crystals that were too anharmonic for this method or had imaginary modes came out at 0.3 to 4 times the measured value."}, "notes": ["An element's sites are numbered in the order in which the structure lists them.", "Wavevectors q are in the reciprocal axes of the conventional cell."], "caution": "Some of these results are doubtful; see the notes after them.", "values": {"conductivity_W_per_m_K": null}, "structure": {"cell": {"a": 9.049, "b": 10.098, "c": 15.087}, "sites": [["Rb", "8f", 0.25, 0.25, 0.25], ["Rb", "8h", 0, 0.2364, 0], ["As", "8i", 0, 0, 0.341], ["As", "16n", 0.2282, 0, 0.4209]], "relaxed_in": "r²SCAN+rVV10", "starting_structure": "a calculated one from the Materials Project"}, "ground_state": {"method": "r²SCAN+rVV10", "program": "dft", "energy_above_hull_meV_per_atom": 0, "magnetic_order": "none"}, "notes_on_the_results": {"notes": ["The conductivity isn't settled, since in displacements as large as thermal motion's at 600 K the cubic forces are 31.2% of the harmonic ones, and we trust force constants of the lattice at rest only up to 30%. The fitted force constants give no imaginary phonon.", "Its phonons' widths are on average 36.6% of their frequencies, counting none as over 100%, where we trust this perturbation theory only up to 8%. Without four-phonon scattering, whose calculated rates are unsure once they are so high, the mean width would be 9.2%. The solution itself came to 0.26 W/(m K), as a mean over directions. That and the figures below may be far off, and count as no values. In our tests, crystals that were too anharmonic mostly came out at 0.4 to 0.9 times their measured conductivities, but CuI at 4 times. The force constants were fitted to the forces in 128 randomly displaced supercells, with Born charges found by perturbation theory with r²SCAN.", "By direction, the solution came to 0.29 W/(m K) along a, 0.19 along b and 0.28 along c.", "The heat capacity is 1.19 MJ/(m³ K). In displacements as large as classical thermal motion's, the cubic forces are 31% of the harmonic ones. The strongest bonds set that figure, which says little of a loosely held atom. Over all the modes, most of which carry little heat, the phonons' widths are on average 36.6% of their frequencies, and would be 9.2% without four-phonon scattering. Four-phonon collisions make 38% of the scattering of those that carry the heat.", "Half of the heat is carried by phonons below 19 cm⁻¹, and nine tenths below 65, in a spectrum that reaches 287 and whose widest gap runs from 127 to 197. Half is carried by free paths of over 3.8 nm, in modes that hold 0.54% of the heat capacity. Half is carried by phonons that are faster than 1.3 km/s, and half by those that live longer than 2.0 ps. These medians follow whichever modes still carry the heat, so more scattering can raise them.", "By frequency, in steps of 10 cm⁻¹ from zero, the shares of the heat are 25, 27, 4, 13, 13, 6, 4, 2 and 2%, with 4% above 90. By branch, counted from the lowest at each wavevector, the first 6 carry 37, 20, 7, 15, 5 and 2%, and the other 24 together 15%.", "These are the 8 modes with the largest shares of the heat on this mesh of 980 wavevectors, each with its number of equivalent wavevectors, its frequency, speed and lifetime, and their joint share: branch 1 at q = (1/7, 0, 0), ×2, 6 cm⁻¹, 1.2 km/s, 82 ps, 6.6%; branch 1 at q = (0, 0, 1/5), ×2, 5 cm⁻¹, 1.1 km/s, 110 ps, 6.3%; branch 1 at q = (0, 1/7, 1/5), ×4, 10 cm⁻¹, 1.5 km/s, 16 ps, 2.9%; branch 1 at q = (1/7, 0, 1/5), ×4, 10 cm⁻¹, 1.4 km/s, 15 ps, 2.8%; branch 2 at q = (1/7, 1/7, 1/5), ×8, 13 cm⁻¹, 1.5 km/s, 6.2 ps, 2.2%; branch 2 at q = (0, 1/7, 0), ×2, 9 cm⁻¹, 1.8 km/s, 13 ps, 2.1%; branch 1 at q = (1/7, 1/7, 1/5), ×8, 10 cm⁻¹, 1.2 km/s, 8.6 ps, 2.1%; branch 2 at q = (1/7, 0, 0), ×2, 10 cm⁻¹, 1.8 km/s, 10 ps, 2.0%. The modes nearest Γ also stand for the longer waves that the mesh misses, so their shares, and those of the lowest frequencies, depend on the mesh. The four-phonon rates are sampled at random, so the lifetime and share of a mode that is scattered mostly that way can be far off.", "It would be 58% higher without four-phonon scattering, the same with one isotope of each element, and the same by relaxation times, which treat every collision as resisting the flow. Tunnelling between modes gives 65% of it, or 0.17 W/(m K), which is left out of the shares of the heat above. Our own correction for the longest sound waves, which phono3py's mesh samples poorly, gives 5% of the conductivity. In grains of 100 nm, whose walls scatter every phonon, it is 0.24 W/(m K), or 92% as much. That includes 0.17 W/(m K) of tunnelling, which was calculated again with the walls' scattering added to the modes' widths. Of the heat in those grains, tunnelling aside, half is carried below 29 cm⁻¹ and nine tenths below 69, and the lowest three branches carry 58%. With tunnelling, the conductivity within such a grain is 0.28 W/(m K) along a, 0.19 along b and 0.27 along c. Tunnelling isn't calculated again for the mean values without four-phonon scattering and with one isotope of each element, but is held at 0.17 W/(m K).", "By the fitted force constants, the lowest optical mode at Γ is 23 cm⁻¹, moving the atoms mostly along b, with 90% of its kinetic energy on As (46% on As2 and 43% on As1) and 10% on Rb; and the lowest mode of the waves that double the cell, at the zone-boundary point q = (0, 0, 1), is 21 cm⁻¹, moving the atoms mostly along a, with 69% of its kinetic energy on As (47% on As2 and 22% on As1) and 31% on Rb (26% on Rb2). Under 40 cm⁻¹ the fit can be off by tens of cm⁻¹, and can hide a weak instability. A mode can be low because its atoms are heavy, so these shares needn't show which atom is held most loosely.", "At 600 K its phonons are strongly damped. Heat then also shifts their frequencies, which is left out, and can change the value by a third or more.", "A separate calculation of its harmonic spectrum, by frozen waves, found no imaginary mode at its own wavevectors.", "The remaining notes are on the crystal's structure and ground state.", "At its size, the gap in r²SCAN+rVV10 is typically 20 to 40% too narrow, by our tests, and can be under half the real one."]}, "run_times": {"this_property": ["Drawing of randomly displaced supercells: 2 s on 4 vCPUs (AMD EPYC).", "r²SCAN+rVV10 single point, 130 runs: from 6 s (40 atoms, 6 k-points) to 27 s (50 atoms, 12 k-points) on 16 vCPUs (AMD EPYC), summing to 26 min.", "r²SCAN+rVV10 single point, 2 runs (30 atoms, 4 k-points): 19 to 21 s each on 4 vCPUs (AMD EPYC).", "r²SCAN DFPT permittivity and Born charges with their ground state (10 atoms, 128 k-points, further k-points of its own for the field's response): 56 s on 16 vCPUs (AMD EPYC).", "phono3py and FourPhonon, phonon Boltzmann transport with three-phonon scattering and randomly sampled four-phonon processes, after a fit of force constants to given forces (10 atoms, 980 three-phonon q-points): 7.9 min on 16 vCPUs (AMD EPYC).", "Together these used 9.4 vCPU-hours."]}}